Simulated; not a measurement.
{"formula": "PuH2Br", "space_group": "R-3m", "property": "altermagnetism and spin splitting", "method": {"name": "r²SCAN+rVV10", "program": "dft", "known_error": "Its classing of a given order agreed with a second analysis for all 137 antiferromagnets in our tests, so it is as sure as the calculated order and structure."}, "notes": ["These values belong to the calculated collinear order, which may well not be the real one, and another order would have others.", "The values leave out spin–orbit coupling.", "The remaining notes are on the crystal's structure and ground state.", "A partly filled 5f shell has several states in r²SCAN, and a calculation can end in one that is up to 0.1 eV per atom above the lowest, with another gap and another ranking of the magnetic orders.", "The moments on plutonium are the spins alone, without the orbital moment, which opposes the spin and is usually as large or larger. The real moments on plutonium, and their order, may be quite different, or they may vanish. With five 5f electrons plutonium's real moment is about 1 μB at most, and with six it is zero, so a larger spin here doesn't mean a larger real moment.", "r²SCAN puts the filled 5f levels of plutonium too high and the empty ones too low, so the real gap may be much wider than r²SCAN's.", "The ground state's two gaps alone don't show whether spin–orbit coupling has inverted the bands.", "With spin–orbit coupling a gap in r²SCAN+rVV10 is usually too narrow, unless the bands are inverted, so it needn't be nearer the real one than the gap without.", "r²SCAN+rVV10 can choose the wrong magnetic order, or give one to a crystal that really has none."], "caution": "The crystal's structure or ground state is in some doubt; see the notes after the results.", "values": {"is_altermagnet": false, "largest_spin_moment_within_a_sphere_μB": 4.24}, "structure": {"cell": {"a": 3.842, "c": 31.096}, "sites": [["Pu", "6c", 0, 0, 0.1141], ["H", "6c", 0, 0, 0.1877], ["H", "6c", 0, 0, 0.4544], ["Br", "6c", 0, 0, 0.283]], "relaxed_in": "r²SCAN+rVV10", "starting_structure": "a calculated one, made by putting other elements into a structure from the Materials Project or the Crystallography Open Database and relaxing it with the learned potential PET-OMat"}, "ground_state": {"method": "r²SCAN+rVV10", "program": "dft", "energy_above_hull_meV_per_atom": 0, "magnetic_order": "antiferromagnetic"}, "notes_on_the_results": {"notes": ["In the calculated order, spins are opposed in 2/3 of the Pu–Pu pairs at 3.84 Å and in 2/3 at 3.95 Å. The real crystal's pattern can be another.", "It isn't an altermagnet, since a translation takes one spin's atoms to the other's, which makes the two spins' bands the same at every k-point. None of the orders that were searched is one.", "The remaining notes are on the crystal's structure and ground state.", "In its magnetic order, a distortion shifts atoms by up to 0.01 Å, which is averaged out in the structure that is given."]}}